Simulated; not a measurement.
{"property": "core-level binding energies and their shifts (XPS)", "surface": "bare Cu(111)", "species": "GaF3 (gallium trifluoride), adsorbed whole. Its Ga is bonded to 1 Cu of the surface; 2 of its F are each bonded to 1 Cu of the surface.", "structure_from": "r²SCAN+rVV10 in our DFT code relaxed it, after a search with a learned potential. It's the lowest structure found in which the adsorbate stays whole, and its reactions, which may lead lower, weren't searched for. In that functional it lies at -1.82 eV from the clean slab and the free adsorbate.", "series": ["Core levels after adsorption of compounds of Ga on bare Cu(111), changing the ligands", "Core levels after adsorption of the compounds MF3 on bare Cu(111), changing the central atom M", "Core levels after adsorption of GaF3 on the metals, nitrides and oxides that meet in selective deposition, changing the surface"], "slab": "The slab was cut from the bulk crystal, with 4 atomic layers. The lowest 2 are held at the bulk's places. Here its cell has 64 Cu, Ga and 3 F in all, on 0.88 nm², which makes 1.14 of the added species per nm².", "definition": "A binding energy is the energy that takes one electron out of that atom's core shell, with the other electrons relaxed and the nuclei held, as in the main line of an X-ray photoelectron spectrum (XPS). It counts from the Fermi level. For a shift from a gas, the clean face's work function is added. A shift is this line less the other, so that a positive one is a higher binding energy. Its initial-state part is the change in the depth of the shell's Kohn–Sham level without a hole, and its final-state part is the rest, which is negative where the hole is better screened. Satellites, multiplets and vibrations are left out.", "method": "Plane-wave PAW DFT in VASP 6.6.1, in r²SCAN, RPBE and PBEsol, all on that one structure, with a cutoff of 450 eV, real-space projectors, Gaussian smearing of 0.15 eV, a shifted 4×4 mesh, and the Coulomb kernel cut off across the vacuum. The PAW files are Cu, Ga_d and F. Each energy is the difference of two self-consistent total energies, with and without the hole (ΔSCF). The hole is spherical and has no spin, and the rest of the core is frozen. The runs have no spin. The electron goes to the Fermi level. Our own classical correction, for a charge and its mirror image with the calculated dipole, takes out the repulsion of the hole's periodic images. Charges are Bader's, from critic2, and count the hole's own. They're only a rough guide to a shift, since a hole makes its atom's basin swell, and the border between two atoms of one element moves easily. So a species' gain of Bader electrons overstates what the hole draws from the slab, most of all where its atom is bonded to the surface. A bond here is a distance within about 0.4 Å of the sum of two covalent radii.", "scale": "The calculation gives only differences, so each functional is made to match one measured line of each element, which no shift depends on: Ga 2p3/2 at 1116.4 eV from the Fermi level in gallium (as given by the X-Ray Data Booklet); F 1s at 694.31 eV in HF gas (as given by Beach, 1985); Cu 2p3/2 at 932.7 eV from the Fermi level in copper (as given by the X-Ray Data Booklet).", "known_errors": "Our lab check was on faces of metals, clean and with atoms or small molecules. r²SCAN missed 19 measured shifts of the substrate's own top atoms by 0.07 eV on average, or 20% of their mean size (RPBE by 0.06 eV and PBEsol by 0.06 eV), and by 0.1 at most, and had the right sign in 15 of the 15 of 0.2 eV or more. It missed 34 binding energies by 0.20 eV on average, or 0.05% (RPBE by 0.26 eV and PBEsol by 0.27 eV), and by 0.7 at most. In a change of those from one species or surface to another it missed by 0.29 eV, or 23% of the changes' mean size. That met our own marks. It had no case like this one, with such a species on this sort of substrate, so these values' errors may be larger. The scale of Ga is set in a metallic crystal, and carries over to other materials less well. On such scales r²SCAN's binding energies of gases were off from measurements by -0.1 to +0.1 eV for Sn, -1.2 to -0.3 eV for Ti, -1.1 to -0.3 eV for Cr, +0.3 to +0.4 eV for Fe and +0.2 to +0.9 eV for Co (at most 0.3%), and no other element was tested. A distance between such a line and another element's has that error too, and shifts between like compounds should be surer. On the molecules by which we chose the PAW files, r²SCAN's shifts differed on average from those of all-electron PySCF, whose whole core relaxes, by 0.04 eV for Ga (2%; 4 molecules; 0.29 eV in the final-state part alone), 0.03 eV for F (3%; 8 molecules; 0.01 eV in the final-state part alone) and 0.09 eV for Cu (16%; 3 molecules; 0.10 eV in the final-state part alone). In tests on Al, Cu or Ru, a line moved by 0.02 eV on average and 0.07 at most with the holes twice as far apart, at the same coverage (6 holes, in PBEsol); by 0.01 eV on average and 0.02 at most with a finer k-mesh (6 holes, in PBEsol); by 0.04 eV on average and 0.14 at most with a cutoff of 600 eV and exact projectors (6 holes, in r²SCAN). At the top of a tall species the holes' distance moved one by 0.11 eV. No thicker slab of a metal was tested. No shift of a surface species from a free molecule was checked against measurements, and such a one also has the error of the face's vacuum level. The lines are for this coverage, and include the field of the species in the other cells. In three PBEsol tests outside metals, a quarter of the coverage moved a line by 0.14 to 0.37 eV, or 14 to 27% of the species' change to the vacuum level. A line also depends on its structure: bonds 0.02 Å shorter moved one molecule's Hf 4f by 0.22 eV.", "substrate": {"about": "Its own lines are of a hole in a supercell of 64 atoms of the bulk crystal, at the slab's calculated lattice. The scales' crystals have lattices of their own, so even a pure metal's line can differ a little from the one that sets its scale.", "binding_energy_eV": {"Cu 2p3/2": {"r²SCAN": 932.8, "RPBE": 932.81, "PBEsol": 932.81}}, "clean_face's_work_function_eV": {"r²SCAN": 4.85, "RPBE": 4.61, "PBEsol": 4.92}, "work_function_with_the_species_in_r²SCAN_eV": 6.23}, "lines": [{"line": "Ga 2p3/2", "atom": "Ga1", "which_is": "Ga in GaF3, bonded to 3 F, and to Cu of the surface", "atoms_like_it_with_itself": 1, "bond_lengths_ang": {"F": [1.74, 1.87, 1.87], "surface Cu": [2.35]}, "height_over_the_clean_face's_outermost_heavy_atom_ang": 2.1, "binding_energy_eV": {"r²SCAN": 1116.25, "RPBE": 1116.21, "PBEsol": 1116.16}, "shifts": [{"from": "free GaF3's Ga bonded to 3 F", "eV": {"r²SCAN": -6.01, "RPBE": -5.94, "PBEsol": -5.81}, "initial-state_part_in_r²SCAN_eV": -1.92, "final-state_part_in_r²SCAN_eV": -4.09}], "in_r²SCAN": {"bader_charge_without_and_with_the_hole_e": [1.54, 1.62], "species'_gain_of_bader_electrons_with_the_hole": 0.88, "correction_for_the_hole's_images_already_included_eV": -0.02}}, {"line": "F 1s", "atom": "F2", "which_is": "F in GaF3, bonded to Ga, and to Cu of the surface", "atoms_like_it_with_itself": 2, "bond_lengths_ang": {"Ga": [1.87], "surface Cu": [2.07]}, "height_over_the_clean_face's_outermost_heavy_atom_ang": 2.1, "binding_energy_eV": {"r²SCAN": 683.27, "RPBE": 683.25, "PBEsol": 683.3}, "shifts": [{"from": "free GaF3's F bonded to Ga", "eV": {"r²SCAN": -4.65, "RPBE": -4.76, "PBEsol": -4.61}, "initial-state_part_in_r²SCAN_eV": -1.21, "final-state_part_in_r²SCAN_eV": -3.44}], "in_r²SCAN": {"bader_charge_without_and_with_the_hole_e": [-0.73, -0.05], "species'_gain_of_bader_electrons_with_the_hole": 0.55, "correction_for_the_hole's_images_already_included_eV": -0.04}}, {"line": "F 1s", "atom": "F3", "which_is": "F in GaF3, bonded to Ga", "atoms_like_it_with_itself": 1, "bond_lengths_ang": {"Ga": [1.74]}, "height_over_the_clean_face's_outermost_heavy_atom_ang": 3.6, "binding_energy_eV": {"r²SCAN": 683.14, "RPBE": 683.21, "PBEsol": 683.2}, "shifts": [{"from": "free GaF3's F bonded to Ga", "eV": {"r²SCAN": -4.77, "RPBE": -4.8, "PBEsol": -4.71}, "initial-state_part_in_r²SCAN_eV": -2.19, "final-state_part_in_r²SCAN_eV": -2.58}], "in_r²SCAN": {"bader_charge_without_and_with_the_hole_e": [-0.71, 0.0], "species'_gain_of_bader_electrons_with_the_hole": 0.68, "correction_for_the_hole's_images_already_included_eV": -0.22}}, {"line": "Cu 2p3/2", "atom": "Cu4", "which_is": "surface Cu bonded to 9 Cu, and to F of the species", "atoms_like_it_with_itself": 2, "bond_lengths_ang": {"Cu": "2.50 to 2.60", "species F": [2.06]}, "height_over_the_clean_face's_outermost_heavy_atom_ang": 0.1, "binding_energy_eV": {"r²SCAN": 932.35, "RPBE": 932.35, "PBEsol": 932.35}, "shifts": [{"from": "the substrate's own line", "eV": {"r²SCAN": -0.46, "RPBE": -0.46, "PBEsol": -0.46}, "initial-state_part_in_r²SCAN_eV": -0.46, "final-state_part_in_r²SCAN_eV": 0.0}], "in_r²SCAN": {"bader_charge_without_and_with_the_hole_e": [0.19, 0.7], "correction_for_the_hole's_images_already_included_eV": 0.0}}, {"line": "Cu 2p3/2", "atom": "Cu5", "which_is": "surface Cu bonded to 9 Cu, and to Ga of the species", "atoms_like_it_with_itself": 1, "bond_lengths_ang": {"Cu": "2.44 to 2.60", "species Ga": [2.35]}, "height_over_the_clean_face's_outermost_heavy_atom_ang": -0.1, "binding_energy_eV": {"r²SCAN": 932.98, "RPBE": 932.99, "PBEsol": 932.98}, "shifts": [{"from": "the substrate's own line", "eV": {"r²SCAN": 0.17, "RPBE": 0.18, "PBEsol": 0.17}, "initial-state_part_in_r²SCAN_eV": 0.28, "final-state_part_in_r²SCAN_eV": -0.11}], "in_r²SCAN": {"bader_charge_without_and_with_the_hole_e": [-0.21, 0.29], "correction_for_the_hole's_images_already_included_eV": 0.0}}], "agreement_of_the_functionals": {"shifts_whose_sign_they_agree_on": 5, "shifts_whose_sign_they_disagree_on": 0, "their_mean_span": "0.09 eV, or 3% of the shifts' mean size"}, "clean_face's_top_atoms'_binding_energies_in_r²SCAN_eV": ["Cu bonded to 9 Cu, 0.0 Å deep: 932.48", "Cu bonded to 12 Cu, 2.0 Å deep: 932.77"], "structure": {"about": "In Å, with z along the outward normal. The atoms with lines are numbered, and the rest of the species and the slab's nearest atoms follow.", "cell_ang": [[10.07, 0.0, 0.0], [-5.035, 8.721, 0.0], [0.0, 0.0, 20.0]], "atoms": ["Ga1 0.00 0.00 0.00", "F2 -0.41 -1.82 -0.02", "F3 0.77 0.43 1.50", "Cu4 -1.89 0.45 -2.06", "Cu5 0.70 0.46 -2.20", "F -1.77 0.59 -0.01", "Cu -0.60 -1.79 -2.08", "Cu 1.93 1.16 -4.19", "Cu -0.61 1.15 -4.16", "Cu 0.65 -1.03 -4.17", "Cu 3.17 0.44 -2.13", "Cu 1.92 2.62 -2.13", "Cu -3.10 1.15 -4.15", "Cu -3.13 2.63 -2.15", "Cu 1.93 -1.74 -2.13", "Cu -4.41 0.43 -2.15", "Cu -1.84 -1.02 -4.12", "Cu -0.59 2.62 -2.14", "Cu -3.15 -1.77 -2.15", "Cu -4.37 4.77 -2.15", "Cu 3.16 4.77 -2.15", "Cu 0.66 3.33 -4.16", "Cu 3.18 -1.02 -4.16", "Cu -1.85 3.33 -4.16", "Cu -4.37 -1.03 -4.17"]}, "run_times": ["the ground state of a slab in VASP, in PBEsol and then RPBE and then r²SCAN (68 atoms): 2,255 s on 16 vCPUs (AMD EPYC).", "a core hole of a slab in VASP, in PBEsol and then RPBE and then r²SCAN, 5 runs (68 atoms): 1,636 to 2,501 s each on 16 vCPUs (AMD EPYC, Intel Xeon)."]}